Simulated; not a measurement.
{"formula": "OsAl2", "space_group": "I4/mmm", "property": "relaxed structure and ground state", "method": {"name": "PBEsol", "program": "VASP 6.6.1", "in_general": "The crystal is relaxed with density functional theory in VASP, a plane-wave PAW code, using PBEsol, a GGA functional, with spin. DFT starts from a learned potential's guess (PET-MAD or PET-OMat) where that lies near the starting structure, and from the starting structure too where the guess goes far. A few collinear magnetic orders are tried wherever a moment survives, and the relaxation keeps the starting symmetry unless such an order lowers it. All this is at 0 K, for perfectly ordered crystals, without zero-point energy, spin–orbit coupling, a Hubbard U or long-range dispersion forces. VASP gives the energies, forces and stresses, and our own optimiser moves the atoms and the cell, with the stress corrected for the finite cutoff."}, "structure": {"cell": {"a": 3.156, "c": 8.301}, "sites": [["Os", "2a", 0, 0, 0], ["Al", "4e", 0, 0, 0.3386]], "relaxed_in": "PBEsol", "starting_structure": "a calculated one from the Materials Project", "before_relaxation": {"space_group": "I4/mmm", "cell": {"a": 3.155, "c": 8.303}, "sites": [["Os", "2a", 0, 0, 0], ["Al", "4e", 0, 0, 0.3387]]}}, "values": {"volume_Å3_per_atom": 13.78, "density_g_per_cm3": 9.81, "formation_energy_eV_per_atom": -0.536, "band_gap_eV": 0.27, "least_direct_gap_eV": 1.23, "magnetic_order": "none"}, "notes_on_the_results": {"notes": ["Relaxed OsAl₂: space group I4/mmm, 3 atoms in the primitive cell, 13.78 Å³ per atom, 9.81 g/cm³", "Neighbours: Os has 10 Al (8 at 2.60 and 2 at 2.81 Å) and 4 Os at 3.16 Å. Al has 5 Os (4 at 2.60 and 1 at 2.81 Å) and 5 Al (4 at 2.67 and 1 at 2.68 Å).", "Formation energy: −0.536 eV per atom, from hcp Os (space group P6_3/mmc) and fcc Al (space group Fm-3m).", "Magnetism: no moments survive from a start with parallel spins.", "Band gap (PBEsol): 0.27 eV, indirect, from a point near k = (0.22, 0.22, 0) to a point near k = (0.32, 0.31, 1). The least direct gap is 1.23 eV, at a point near k = (0.5, 0.37, 0.5). Here k is in the reciprocal axes of the conventional cell."]}, "run_times": {"this_calculation": ["VASP, PBEsol single point, 2 runs (3 atoms): 6 s (512 k-points) and 9 s (128 k-points, spin-polarised, light settings) on 16 vCPUs (Intel Xeon).", "The learned potential PET-OMat, finite-difference Hessian to precondition DFT's relaxation (3 atoms): 9 s on 4 vCPUs (AMD EPYC).", "VASP, PBEsol relaxation (3 atoms, 200 k-points, 4 steps): 20 s on 16 vCPUs (AMD EPYC).", "VASP, PBEsol single point with band energies (3 atoms, 512 k-points, bands at 384 k-points): 17 s on 16 vCPUs (Intel Xeon).", "Together these used 14 vCPU-minutes."]}}